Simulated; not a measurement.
{"formula": "La3NiPt2", "space_group": "Pnma", "property": "plasma frequency and Fermi velocity", "method": {"name": "r²SCAN", "program": "The DFT code and BoltzTraP2 26.3.1", "known_error": "In our tests on 28 metals, its plasma frequencies missed the measured ones by 13% in the median and were mostly too high, most of all in the magnets Fe and FeSn, at 1.7 and 2.6 times the measured."}, "notes": ["BoltzTraP2 interpolated the bands from 1116 irreducible k-points. The sums over the Fermi surface are at 300 K, without spin–orbit coupling. The plasma frequency is Drude's, unscreened. All electrons are taken to have one mean free path λ, which isn't calculated. Correlations that make electrons heavier are left out."], "values": {"plasma_frequency_eV": 1.97, "rms_fermi_velocity_1e5_m_per_s": 2.37, "resistivity_times_mean_free_path_1e-16_ohm_m2": 32.9, "lowest_plasma_frequency_eV": 1.48, "highest_plasma_frequency_eV": 2.55, "resistivity_times_mean_free_path_along_best_axis_1e-16_ohm_m2": 20.7, "resistivity_times_mean_free_path_along_worst_axis_1e-16_ohm_m2": 52.0}, "structure": {"cell": {"a": 11.939, "b": 4.124, "c": 12.171}, "sites": [["La", "4c", 0.0574, 0.25, 0.1251], ["La", "4c", 0.2153, 0.25, 0.8085], ["La", "4c", 0.3773, 0.25, 0.0563], ["Ni", "4c", 0.1232, 0.25, 0.3736], ["Pt", "4c", 0.3181, 0.25, 0.488], ["Pt", "4c", 0.4881, 0.25, 0.8085]], "relaxed_in": "r²SCAN", "starting_structure": "a calculated one from the Alexandria database"}, "ground_state": {"method": "r²SCAN", "program": "dft", "energy_above_hull_meV_per_atom": 22, "magnetic_order": "none"}, "notes_on_the_results": {"notes": ["The plasma frequency is 2.55 eV along b, 1.71 along a and 1.48 along c, with a root mean square of 1.97. On their own k-mesh, these sums have 0.66 states per eV and atom at the Fermi level.", "The resistivity times λ is 20.7 × 10⁻¹⁶ Ω m² along b, 42.6 along a and 52.0 along c, with a harmonic mean of 32.9."]}, "run_times": {"this_property": ["r²SCAN single point with band energies, 11 runs (24 atoms, 90 k-points): from 19 s (bands at 32 k-points) to 4.6 min (bands at 189 k-points) on 16 vCPUs, summing to 19 min.", "BoltzTraP2, band interpolation and Boltzmann transport, 5 runs (24 atoms): from 3 s (15 bands, 32 irreducible k-points) to 8 s (16 bands, 1,116 irreducible k-points) on 4 vCPUs (AMD EPYC), summing to 23 s.", "Together these used 5.2 vCPU-hours."]}}